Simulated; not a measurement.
{"formula": "Ba3Tm4O9", "space_group": "R32", "property": "electric field gradients and quadrupole couplings", "method": {"name": "r²SCAN", "program": "our DFT code", "known_error": "In our tests on 74 crystals, 83 quadrupole couplings of various elements lay typically 10% from the measured ones, and within 25% four times in five, though small ones can be far off."}, "notes": ["The gradients are for atoms at rest. Vzz is the tensor's principal value of largest size. A coupling is the size of eQVzz/h, for the isotope's tabulated quadrupole moment Q (Stone, IAEA, INDC(NDS)-0833, 2021). A site's number counts its element's sites in the structure's order.", "Any hyperfine field from the 4f moments of Tm is left out.", "The remaining notes are on the crystal's structure and ground state.", "A real form can lie above another if it is made at high pressure or temperature. DFT can also misrank two forms, as r²SCAN puts rutile above anatase, and hcp Co above bcc.", "Tm is calculated as trivalent, with its 4f electrons held in the core, so their moment and levels are left out. Its PAW file is pslibrary's, regenerated with an added f projector that was set by agreement with VASP.", "Tm's empty 4f level may really lie below the conduction band, and narrow the gap.", "The gap in r²SCAN is usually too narrow, unless a real 4f level lies inside it."], "caution": "Some of these results are doubtful; see the notes after them.", "structure": {"cell": {"a": 6.012, "c": 24.972}, "sites": [["Ba", "3a", 0, 0, 0], ["Ba", "6c", 0, 0, 0.418], ["Tm", "6c", 0, 0, 0.1571], ["Tm", "6c", 0, 0, 0.2819], ["O", "9d", 0.5519, 0, 0], ["O", "18f", 0.0129, 0.4593, 0.4438]], "relaxed_in": "r²SCAN", "starting_structure": "a measured one from the Crystallography Open Database"}, "values": {"sites": {"Ba1": {"Vzz_1e21_V_per_m2": 14.1, "asymmetry": 0.0, "isotope": "137Ba", "quadrupole_coupling_size_MHz": 80.6, "highest_NQR_line_MHz": 40.3}, "Ba2": {"Vzz_1e21_V_per_m2": 12.7, "asymmetry": 0.0, "isotope": "137Ba", "quadrupole_coupling_size_MHz": 72.8, "highest_NQR_line_MHz": 36.4}, "Tm1": {"Vzz_1e21_V_per_m2": null}, "Tm2": {"Vzz_1e21_V_per_m2": null}, "O1": {"Vzz_1e21_V_per_m2": -2.58, "asymmetry": 0.04, "Vzz_axis": "towards a neighbouring Tm", "isotope": "17O", "quadrupole_coupling_size_MHz": 1.6, "highest_NQR_line_MHz": 0.479}, "O2": {"Vzz_1e21_V_per_m2": -2.26, "asymmetry": 0.28, "Vzz_axis": "towards a neighbouring Tm", "isotope": "17O", "quadrupole_coupling_size_MHz": 1.4, "highest_NQR_line_MHz": 0.414}}}, "ground_state": {"method": "r²SCAN", "program": "our DFT code", "energy_above_hull_meV_per_atom": 10, "magnetic_order_without_4f_moments": "none"}, "notes_on_the_results": {"notes": ["In 10²¹ V/m², Vzz comes out as −14.3 (asymmetry 0.00) at Tm1 and −11.7 (asymmetry 0.00) at Tm2. That isn't given as a value, since the 4f electrons are frozen as a round shell, which leaves out their own gradient.", "By Löwdin's projections, O1's p orbital along the axis of Vzz holds 1.68 electrons, and the two across it 1.65 each on average; O2's p orbital along the axis of Vzz holds 1.68 electrons, and the two across it 1.66 each on average. These counts move charge from anions to cations, so they compare only between sites with like neighbours, and to about 0.03 electron. In our tests an imbalance of under 0.2 electron followed the gradient poorly.", "The remaining notes are on the crystal's structure and ground state.", "The crystal's relaxation began in space group R3 with 16 atoms in the primitive cell, and ended within 0.03 Å of the higher symmetry of space group R32.", "The crystal lies 10 meV per atom above another structure of this formula, one from our own calculations in space group R3."]}, "run_times": {"this_property": ["Our DFT code, r²SCAN single point with electric field gradients (16 atoms, 196 k-points): 9 s on 16 vCPUs (AMD EPYC).", "Our DFT code, r²SCAN single point (16 atoms, 196 k-points): 13 s on 16 vCPUs (AMD EPYC).", "Together these used 5.9 vCPU-minutes."]}}